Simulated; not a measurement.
{"formula": "Na14LiBa14N6", "space_group": "Fm-3m", "property": "electric field gradients and quadrupole couplings", "method": {"name": "r²SCAN", "program": "dft", "known_error": "In our tests on 74 crystals, 83 quadrupole couplings of various elements lay typically 10% from the measured ones, and within 25% four times in five, though small ones can be far off."}, "notes": ["The gradients are for atoms at rest. Vzz is the tensor's principal value of largest size. A coupling is the size of eQVzz/h, for the isotope's tabulated quadrupole moment Q (Stone, IAEA, INDC(NDS)-0833, 2021). A site's number counts its element's sites in the structure's order."], "values": {"sites": {"Na1": {"Vzz_1e21_V_per_m2": 0.89, "asymmetry": 0.36, "Vzz_axis": "along ⟨110⟩", "isotope": "23Na", "quadrupole_coupling_size_MHz": 2.24, "highest_NQR_line_MHz": 1.14}, "Na2": {"Vzz_1e21_V_per_m2": 0.0}, "Li": {"Vzz_1e21_V_per_m2": 0.0}, "Ba1": {"Vzz_1e21_V_per_m2": -13.1, "asymmetry": 0.0, "isotope": "137Ba", "quadrupole_coupling_size_MHz": 74.5, "highest_NQR_line_MHz": 37.3}, "Ba2": {"Vzz_1e21_V_per_m2": -4.17, "asymmetry": 0.0, "isotope": "137Ba", "quadrupole_coupling_size_MHz": 23.8, "highest_NQR_line_MHz": 11.9}, "N": {"Vzz_1e21_V_per_m2": -0.58, "asymmetry": 0.0, "isotope": "14N", "quadrupole_coupling_size_MHz": 0.288, "highest_NQR_line_MHz": 0.216}}}, "structure": {"cell": {"a": 17.907}, "sites": [["Na", "24d", 0, 0.25, 0.25], ["Na", "32f", 0.3272, 0.3272, 0.3272], ["Li", "4a", 0, 0, 0], ["Ba", "24e", 0.2832, 0, 0], ["Ba", "32f", 0.1019, 0.1019, 0.1019], ["N", "24e", 0.1464, 0, 0]], "relaxed_in": "r²SCAN", "starting_structure": "a calculated one from the Materials Project"}, "ground_state": {"method": "r²SCAN", "program": "dft", "energy_above_hull_meV_per_atom": 0, "magnetic_order": "none"}, "notes_on_the_results": {"notes": ["At Na2, Vzz is under 0.005 in size, and is counted as zero."]}, "run_times": {"this_property": ["r²SCAN single point with electric field gradients (35 atoms, 4×4×4 k-mesh): 22 s on 16 vCPUs (AMD EPYC)."]}}